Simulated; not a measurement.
{"formula": "C2H8N2S2Zn2", "space_group": "Pbca", "property": "spin–orbit splittings at the band edges", "method": {"name": "r²SCAN with spin–orbit coupling", "program": "dft", "known_error": "In our tests on 11 semiconductors with no atom heavier than tellurium, r²SCAN's split-off energies were typically 5% under the measured ones (in Carrier and Wei, arXiv:cond-mat/0403409), while its gaps are usually too narrow, and its spin splittings have had only one test against measurement (Sakano et al., arXiv:1205.3005)."}, "notes": ["The bands, and so the gap, were made self-consistent with spin–orbit coupling, with no atom moved.", "The crystal has an inversion, which with time reversal keeps every level twofold, so no band's spins are split.", "The remaining notes are on the crystal's structure and ground state.", "The gap in r²SCAN+rVV10 is typically 20 to 30% too narrow, by our tests."], "values": {"r²SCAN_gap_without_the_coupling_eV": 3.73, "r²SCAN_gap_with_the_coupling_eV": 3.72, "valence_top_at": "Γ", "conduction_bottom_at": "Γ", "valence_spin_splitting_meV": 0, "valence_spin_splitting_coefficient_α_eV_Å": 0, "conduction_spin_splitting_meV": 0, "conduction_spin_splitting_coefficient_α_eV_Å": 0}, "structure": {"cell": {"a": 6.156, "b": 17.115, "c": 6.311}, "sites": [["N", "8c", -0.0103, 0.1093, 0.0512], ["H", "8c", 0.0531, 0.5385, 0.7131], ["H", "8c", 0.0367, 0.6114, 0.2889], ["H", "8c", 0.1522, 0.12, 0.029], ["H", "8c", 0.2412, 0.5224, 0.507], ["Zn", "8c", 0.1564, 0.7044, 0.5999], ["C", "8c", 0.0694, 0.5335, 0.5407], ["S", "8c", 0.0255, 0.6836, 0.9413]], "relaxed_in": "r²SCAN+rVV10", "starting_structure": "a measured one from the Crystallography Open Database"}, "ground_state": {"method": "r²SCAN+rVV10", "program": "dft", "energy_above_hull_meV_per_atom": 50, "magnetic_order": "none"}, "notes_on_the_results": {"notes": ["Without the coupling, neither edge is a threefold level that lies clear of the other bands, so no split-off energy is given."]}, "run_times": {"this_property": ["r²SCAN single point, 2 runs (64 atoms): 8 s (18 k-points) and 14 s (60 k-points) on 16 vCPUs (AMD EPYC).", "r²SCAN single point with band energies, 2 runs (64 atoms, 18 k-points): 9 s (bands at 4 k-points) and 19 s (bands at 36 k-points) on 16 vCPUs (AMD EPYC).", "r²SCAN+SOC single point with band energies (64 atoms, 18 k-points, with a search for the band edges over many further k-points): 30 s on 16 vCPUs (AMD EPYC).", "Together these used 21 vCPU-minutes."]}}